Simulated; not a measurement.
{"formula": "Rh2PtIn", "space_group": "I4/mmm", "property": "orbital make-up of the electronic states", "method": {"name": "r²SCAN, with Löwdin's projections of the states", "program": "our DFT code", "known_error": "In our tests on 61 crystals, our DFT code and VASP agreed within 0.05 eV on a centre and 1 point on a share nine times in ten, but another choice of orbitals often changes a share by 10 to 60% of itself, and typically moves a centre by 0.1 eV, or by 0.3 for an early metal's d and 0.7 for a metal's p."}, "notes": ["Our DFT code projects the states on free atoms' orbitals, made orthogonal by Löwdin's method, and our own script averages over energy, so counts and shares are approximate.", "A shell's centre is the mean energy of the middle 80% of its filled states, over all its element's atoms, and its marks are the means around their 10% and 90% points. Its count includes its share of the bonds, so a formally empty shell has one too.", "Energies are from the Fermi level, and states are counted down to −12 eV, or −17 for In 5s and In 5p. A shell may have gaps between its marks, so its centre is a mean and needn't be a level. Weight in a distant band can pull a mark far out, and the centre too.", "Densities of states are of both spins, and are converged to about 5%, except beside narrow peaks and in dips. Those at the Fermi level are averaged over about 0.1 eV, so beside a steep edge they take in its tail.", "The rest of the states lies in shells that aren't named, such as most elements' outer s, or in no orbital, as between the atoms. Most metals' empty p shells aren't projected on, so their neighbours' counts and shares take in part of that weight.", "These states are calculated without spin–orbit coupling, which would split In 5p and Pt 5d.", "The remaining notes are on the crystal's structure and ground state.", "The magnetic orders were compared without spin–orbit coupling, which is strong on Rh, and can change which is lowest."], "caution": "The crystal's structure or ground state is in some doubt; see the notes after the results.", "structure": {"cell": {"a": 4.039, "c": 7.6}, "sites": [["Rh", "4d", 0, 0.5, 0.25], ["Pt", "2a", 0, 0, 0], ["In", "2b", 0, 0, 0.5]], "relaxed_in": "r²SCAN", "starting_structure": "a calculated one from the Alexandria database"}, "values": {"filled_shells": {"Rh 4d": {"electrons_per_atom": 8.3, "centre_eV": -2.36, "lower_mark_eV": -4.8, "upper_mark_eV": -0.6}, "Pt 5d": {"electrons_per_atom": 8.9, "centre_eV": -3.51, "lower_mark_eV": -5.1, "upper_mark_eV": -1.0}, "In 5s": {"electrons_per_atom": 1.1, "centre_eV": -6.62, "lower_mark_eV": -8.5, "upper_mark_eV": -1.7}, "In 5p": {"electrons_per_atom": 2.1, "centre_eV": -4.02, "lower_mark_eV": -6.5, "upper_mark_eV": -1.3}}, "states_at_the_fermi_level_per_eV_per_atom": 0.96, "mean_states_per_eV_per_atom_in_ranges_from_the_fermi_level": {"−1.5 to 0 eV": 1.29, "−0.3 to 0 eV": 1.07, "0 to 0.3 eV": 1.07, "0 to 1.5 eV": 0.54}, "shares_at_the_fermi_level_percent": {"Rh 4d": 66, "Pt 5d": 24, "In 5p": 4, "In 5s": 2, "the rest": 4}, "states_at_the_fermi_level_per_eV_per_atom_of_its_element": {"Rh 4d": 1.27, "Pt 5d": 0.94, "In 5s": 0.063, "In 5p": 0.15}}, "ground_state": {"method": "r²SCAN", "program": "our DFT code", "energy_above_hull_meV_per_atom": 71, "magnetic_order": "ferromagnetic"}, "notes_on_the_results": {"notes": ["Within 1.5 eV of the Fermi level the density of states, per eV and atom and averaged over about 0.1 eV, is highest (1.93) at −1.25 eV. Within 1.5 eV of the Fermi level it is lowest (0.25) at +1.35 eV.", "The remaining notes are on the crystal's structure and ground state.", "DFT often gives a metal weak moments that the real one lacks, so this one's may not be real.", "Spin–orbit coupling takes the ground state's density of states at the Fermi level from 0.96 to 1.21 per eV per atom. So large a change may come from a sharp peak, and is then unreliable.", "Spin–orbit coupling takes the ground state's largest spin moment from 0.33 to 0.20 μB."]}, "run_times": {"this_property": ["Our DFT code, r²SCAN single point with density of states (4 atoms, 10×10×10 k-mesh, 18×18×18 k-mesh for the density of states, spin-polarised): 13 s on 16 vCPUs (AMD EPYC)."]}}